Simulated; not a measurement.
{"formula": "NH4ZnBP2O8", "space_group": "P-1", "property": "electric field gradients and quadrupole couplings", "method": {"name": "r²SCAN", "program": "dft", "known_error": "In our tests on 74 crystals, 83 quadrupole couplings of various elements lay typically 10% from the measured ones, and within 25% four times in five, though small ones can be far off."}, "notes": ["The gradients are for atoms at rest. Vzz is the tensor's principal value of largest size. A coupling is the size of eQVzz/h, for the isotope's tabulated quadrupole moment Q (Stone, IAEA, INDC(NDS)-0833, 2021). A site's number counts its element's sites in the structure's order.", "Our tests had no ²H, and no ¹⁴N in a molecule. Where water or a CH₃, NH₃ or NH₄ group turns, a measured coupling is an average, and can be far smaller.", "The remaining notes are on the crystal's structure and ground state.", "The gap in r²SCAN is typically 20 to 30% too narrow, by our tests."], "caution": "Some of these results are doubtful; see the notes after them.", "values": {"sites": {"N": {"Vzz_1e21_V_per_m2": -0.51, "asymmetry": 0.99, "isotope": "14N", "quadrupole_coupling_size_MHz": 0.253, "highest_NQR_line_MHz": 0.252}, "H1": {"Vzz_1e21_V_per_m2": 3.13, "asymmetry": 0.02, "isotope": "2H", "quadrupole_coupling_size_MHz": 0.216, "highest_NQR_line_MHz": 0.163}, "H2": {"Vzz_1e21_V_per_m2": 2.89, "asymmetry": 0.01, "isotope": "2H", "quadrupole_coupling_size_MHz": 0.2, "highest_NQR_line_MHz": 0.15}, "H3": {"Vzz_1e21_V_per_m2": 2.85, "asymmetry": 0.02, "isotope": "2H", "quadrupole_coupling_size_MHz": 0.197, "highest_NQR_line_MHz": 0.149}, "H4": {"Vzz_1e21_V_per_m2": 2.6, "asymmetry": 0.02, "isotope": "2H", "quadrupole_coupling_size_MHz": 0.18, "highest_NQR_line_MHz": 0.136}, "Zn": {"Vzz_1e21_V_per_m2": -2.04, "asymmetry": 0.7, "isotope": "67Zn", "quadrupole_coupling_size_MHz": 6.01, "highest_NQR_line_MHz": 1.67}, "B": {"Vzz_1e21_V_per_m2": 0.153, "asymmetry": 0.49, "Vzz_axis": "at 50° to its shortest bond (to O)", "isotope": "11B", "quadrupole_coupling_size_MHz": 0.15, "highest_NQR_line_MHz": 0.078}, "P1": {"Vzz_1e21_V_per_m2": 3.38, "asymmetry": 0.65}, "P2": {"Vzz_1e21_V_per_m2": -2.93, "asymmetry": 0.88}, "O1": {"Vzz_1e21_V_per_m2": 11.7, "asymmetry": 0.5, "isotope": "17O", "quadrupole_coupling_size_MHz": 7.23, "highest_NQR_line_MHz": 2.08}, "O2": {"Vzz_1e21_V_per_m2": 12.3, "asymmetry": 0.41, "isotope": "17O", "quadrupole_coupling_size_MHz": 7.63, "highest_NQR_line_MHz": 2.22}, "O3": {"Vzz_1e21_V_per_m2": 8.87, "asymmetry": 0.54, "isotope": "17O", "quadrupole_coupling_size_MHz": 5.49, "highest_NQR_line_MHz": 1.57}, "O4": {"Vzz_1e21_V_per_m2": 9.34, "asymmetry": 0.47, "isotope": "17O", "quadrupole_coupling_size_MHz": 5.78, "highest_NQR_line_MHz": 1.67}, "O5": {"Vzz_1e21_V_per_m2": 11.7, "asymmetry": 0.55, "isotope": "17O", "quadrupole_coupling_size_MHz": 7.26, "highest_NQR_line_MHz": 2.07}, "O6": {"Vzz_1e21_V_per_m2": 12.3, "asymmetry": 0.38, "isotope": "17O", "quadrupole_coupling_size_MHz": 7.6, "highest_NQR_line_MHz": 2.22}, "O7": {"Vzz_1e21_V_per_m2": 8.92, "asymmetry": 0.44, "isotope": "17O", "quadrupole_coupling_size_MHz": 5.52, "highest_NQR_line_MHz": 1.6}, "O8": {"Vzz_1e21_V_per_m2": 9.04, "asymmetry": 0.3, "isotope": "17O", "quadrupole_coupling_size_MHz": 5.59, "highest_NQR_line_MHz": 1.65}}}, "structure": {"cell": {"a": 7.424, "b": 7.671, "c": 7.788, "alpha": 61.31, "beta": 77.01, "gamma": 64.89}, "sites": [["N", "2i", 0.2332, 0.3847, 0.2566], ["H", "2i", 0.1043, 0.5047, 0.2644], ["H", "2i", 0.2281, 0.3497, 0.1463], ["H", "2i", 0.2516, 0.248, 0.3861], ["H", "2i", 0.3506, 0.4342, 0.2301], ["Zn", "2i", 0.3076, 0.7479, 0.5458], ["B", "2i", 0.1962, 0.0826, 0.9992], ["P", "2i", 0.0382, 0.089, 0.7004], ["P", "2i", 0.4732, 0.2724, 0.8338], ["O", "2i", 0.0545, 0.084, 0.1661], ["O", "2i", 0.0818, 0.1748, 0.825], ["O", "2i", 0.1099, 0.7164, 0.4498], ["O", "2i", 0.2277, 0.9889, 0.6034], ["O", "2i", 0.2907, 0.2293, 0.9701], ["O", "2i", 0.3396, 0.8678, 0.0353], ["O", "2i", 0.4407, 0.5024, 0.7791], ["O", "2i", 0.4919, 0.2208, 0.6652]], "relaxed_in": "r²SCAN", "starting_structure": "a calculated one from the Materials Project"}, "ground_state": {"method": "r²SCAN", "program": "dft", "energy_above_hull_meV_per_atom": 0, "magnetic_order": "none"}, "notes_on_the_results": {"notes": ["By Löwdin's projections, B's p orbital along the axis of Vzz holds 0.56 electrons, and the two across it 0.58 each on average. These counts move charge from anions to cations, so they compare only between sites with like neighbours, and to about 0.03 electron. In our tests an imbalance of under 0.2 electron followed the gradient poorly.", "Where the asymmetry is near 1, Vzz's sign and axis say little."]}, "run_times": {"this_property": ["r²SCAN single point with electric field gradients (34 atoms, 5×5×5 k-mesh): 17 s on 16 vCPUs (AMD EPYC).", "r²SCAN single point (34 atoms, 5×5×5 k-mesh): 23 s on 16 vCPUs (AMD EPYC).", "Together these used 11 vCPU-minutes."]}}